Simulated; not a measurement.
{"formula": "Ta6Mo", "space_group": "C2/m", "property": "orbital make-up of the electronic states", "method": {"name": "r²SCAN, with Löwdin's projections of the states", "program": "our DFT code", "known_error": "In our tests on 61 crystals, our DFT code and VASP agreed within 0.05 eV on a centre and 1 point on a share nine times in ten, but another choice of orbitals often changes a share by 10 to 60% of itself, and typically moves a centre by 0.1 eV, or by 0.3 for an early metal's d and 0.7 for a metal's p."}, "notes": ["Our DFT code projects the states on free atoms' orbitals, made orthogonal by Löwdin's method, and our own script averages over energy, so counts and shares are approximate.", "A shell's centre is the mean energy of the middle 80% of its filled states, over all its element's atoms, and its marks are the means around their 10% and 90% points. Its count includes its share of the bonds, so a formally empty shell has one too.", "Energies are from the Fermi level, and states are counted down to −17 eV. A shell may have gaps between its marks, so its centre is a mean and needn't be a level. Weight in a distant band can pull a mark far out, and the centre too.", "Densities of states are of both spins, and are converged to about 5%, except beside narrow peaks and in dips. Those at the Fermi level are averaged over about 0.1 eV, so beside a steep edge they take in its tail.", "The rest of the states lies in shells that aren't named, such as most elements' outer s, or in no orbital, as between the atoms. Most metals' empty p shells aren't projected on, so their neighbours' counts and shares take in part of that weight.", "These states are calculated without spin–orbit coupling, which would split Ta 5d."], "structure": {"cell": {"a": 10.389, "b": 3.258, "c": 7.384, "beta": 98.35}, "sites": [["Ta", "4i", 0.1429, 0, 0.4347], ["Ta", "4i", 0.2952, 0, 0.8605], ["Ta", "4i", 0.4283, 0, 0.2765], ["Mo", "2a", 0, 0, 0]], "relaxed_in": "r²SCAN", "starting_structure": "a calculated one from the Alexandria database"}, "values": {"filled_shells": {"Ta 5d": {"electrons_per_atom": 4.0, "centre_eV": -1.83, "lower_mark_eV": -3.9, "upper_mark_eV": -0.4}, "Mo 4d": {"electrons_per_atom": 5.4, "centre_eV": -1.98, "lower_mark_eV": -3.9, "upper_mark_eV": -0.6}}, "states_at_the_fermi_level_per_eV_per_atom": 1.04, "mean_states_per_eV_per_atom_in_ranges_from_the_fermi_level": {"−1.5 to 0 eV": 1.35, "−0.3 to 0 eV": 1.24, "0 to 0.3 eV": 0.92, "0 to 1.5 eV": 0.54}, "shares_at_the_fermi_level_percent": {"Ta 5d": 76, "Mo 4d": 9, "the rest": 15}, "states_at_the_fermi_level_per_eV_per_atom_of_its_element": {"Ta 5d": 0.92, "Mo 4d": 0.62}}, "ground_state": {"method": "r²SCAN", "program": "our DFT code", "energy_above_hull_meV_per_atom": 8, "magnetic_order": "none"}, "notes_on_the_results": {"notes": ["Within 1.5 eV of the Fermi level the density of states, per eV and atom and averaged over about 0.1 eV, is highest (1.58) at the lower end of that range. Within 1.5 eV of the Fermi level it is lowest (0.28) at the upper end of that range."]}, "run_times": {"this_property": ["Our DFT code, r²SCAN single point with density of states (7 atoms, 605 k-points, 3,969-point k-mesh for the density of states): 34 s on 16 vCPUs (AMD EPYC)."]}}